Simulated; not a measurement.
{"formula": "Ba2PaPuO6", "space_group": "P2_1/c", "property": "electric field gradients and quadrupole couplings", "method": {"name": "r²SCAN+U (U = 1 eV on Pu)", "program": "dft", "known_error": "In our tests on 74 crystals, none a known magnet or with a U, 83 quadrupole couplings lay typically 10% from the measured ones, but small ones can be far off, and in four salts with nearly degenerate d orbitals Fe's Mössbauer splittings were mostly 1.6 to 3 times too large."}, "notes": ["The gradients are for atoms at rest. Vzz is the tensor's principal value of largest size. A coupling is the size of eQVzz/h, for the isotope's tabulated quadrupole moment Q (Stone, IAEA, INDC(NDS)-0833, 2021). A site's number counts its element's sites in the structure's order.", "Spin–orbit coupling is left out, which can move the gradients at and beside Pa and Pu. In our tests it moved some heavy elements' by next to nothing, and Bi's in Bi₂Se₃ by over half.", "The gradients are those of the magnetic state, whose order, uneven filling of the orbitals or slight distortion can give a site a gradient or an asymmetry that the structure's symmetry forbids. Where it makes a site's atoms differ, the largest is given. An NQR line leaves out the hyperfine field of that order, which would split it.", "The remaining notes are on the crystal's structure and ground state.", "Few compounds of Pa have been made, so a missing competing phase is likelier than usual.", "With spin–orbit coupling a gap in r²SCAN+U is usually too narrow, so it needn't be nearer the real one than the gap without.", "r²SCAN+U can choose the wrong magnetic order, or give one to a crystal that really has none."], "caution": "Some of these results are doubtful; see the notes after them.", "values": {"sites": {"Ba": {"Vzz_1e21_V_per_m2": -8.32, "asymmetry": 0.19, "isotope": "137Ba", "quadrupole_coupling_size_MHz": 47.5, "highest_NQR_line_MHz": 23.9}, "Pa": {"Vzz_1e21_V_per_m2": null}, "Pu": {"Vzz_1e21_V_per_m2": null}, "O1": {"Vzz_1e21_V_per_m2": 1.18, "asymmetry": 0.85, "Vzz_axis": "at 85° to its shortest bond (to Pa)", "isotope": "17O", "quadrupole_coupling_size_MHz": 0.73, "highest_NQR_line_MHz": 0.198}, "O2": {"Vzz_1e21_V_per_m2": -1.25, "asymmetry": 0.9, "Vzz_axis": "towards a neighbouring Pa", "isotope": "17O", "quadrupole_coupling_size_MHz": 0.775, "highest_NQR_line_MHz": 0.208}, "O3": {"Vzz_1e21_V_per_m2": -1.29, "asymmetry": 0.89, "Vzz_axis": "towards a neighbouring Pa", "isotope": "17O", "quadrupole_coupling_size_MHz": 0.798, "highest_NQR_line_MHz": 0.215}}}, "structure": {"cell": {"a": 6.269, "b": 6.268, "c": 10.858, "beta": 125.21}, "sites": [["Ba", "4e", 0.2414, 0.0254, 0.7506], ["Pa", "2a", 0, 0, 0], ["Pu", "2d", 0.5, 0, 0.5], ["O", "4e", 0.1629, 0.229, 0.4511], ["O", "4e", 0.2261, 0.7123, 0.4564], ["O", "4e", 0.3235, 0.0235, 0.2381]], "relaxed_in": "r²SCAN+U (U = 1 eV on Pu)", "starting_structure": "a guess, made by putting other elements into another crystal's structure, and relaxing or resizing it with learned potentials"}, "ground_state": {"method": "r²SCAN+U", "program": "dft", "energy_above_hull_meV_per_atom": 0, "magnetic_order": "antiferromagnetic", "kind_of_order_is_decided_in_this_method": false}, "notes_on_the_results": {"notes": ["In 10²¹ V/m², Vzz comes out as +10.9 (asymmetry 0.57) at Pa and +11.4 (asymmetry 0.10) at Pu. That isn't given as a value, since the f shell may be partly filled, and this calculation can't be relied on for which of its orbitals are filled.", "By Löwdin's projections, O1's p orbital along the axis of Vzz holds 1.63 electrons, and the two across it 1.62 each on average; O2's p orbital along the axis of Vzz holds 1.60 electrons, and the two across it 1.63 each on average; O3's p orbital along the axis of Vzz holds 1.61 electrons, and the two across it 1.63 each on average. These counts move charge from anions to cations, so they compare only between sites with like neighbours, and to about 0.03 electron. In our tests an imbalance of under 0.2 electron followed the gradient poorly.", "Where the asymmetry is near 1, Vzz's sign and axis say little.", "The remaining notes are on the crystal's structure and ground state.", "The ground state's moments on plutonium are the spins alone, without the orbital moments that spin–orbit coupling brings. The real moments on plutonium, and their order, may be quite different, or they may vanish.", "The magnetic order is undecided, since the lowest states are too close to rank with confidence.", "The electrons with a U may settle in several states, and this is the lowest that a search found in this cell."]}, "run_times": {"this_property": ["r²SCAN+U single point with electric field gradients (20 atoms, 120 k-points, spin-polarised): 65 s on 16 vCPUs (AMD EPYC).", "r²SCAN+U single point (20 atoms, 120 k-points, spin-polarised): 1.7 min on 16 vCPUs (AMD EPYC).", "Together these used 44 vCPU-minutes."]}}